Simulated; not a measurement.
{"formula": "Sc2Cr4In3C3", "space_group": "C2/c", "property": "magnetic ground state among collinear orders", "method": {"name": "r²SCAN", "program": "dft", "known_error": "On metals of V to Ni other than oxides and halides in our tests, it told rightly whether a magnet has a net moment or is an antiferromagnet in 82 of 96, made strong magnets' net moments 14% too large on average, and gave moments to 13 of 22 that have no magnetic order. Its competing phases and elements may have used any of our builds. Put on one zero, their energies agreed within 0.13 meV per atom in nine of ten, but about one magnetic run in fifty ended in another state."}, "notes": ["The moments are spins alone, and a site's is that within a sphere whose radius is about 0.4 of its atom's shortest bond.", "A label such as Cr1 counts that element's sites, in the structure's order.", "Plain r²SCAN's moments in the antiferromagnetic metals that we tested were about right where the measured ones are large, but 1 to 2 μB too high where those are about 2 μB or less. Plain r²SCAN also gives moments, small or large, to many metals that have no magnetic order."], "caution": "Some of these results are doubtful; see the notes after them.", "values": {"magnetic_order": "antiferromagnetic", "kind_of_order_is_decided_in_this_method": true, "net_moment_μB_per_formula_unit": 0.0, "site_moments_μB": {"Cr1": [1.91, -1.91], "Cr2": [1.91, -1.91]}, "list_of_orders": [{"order": "the ground state's order (spins opposed in all of the Cr1–Cr2 pairs at 2.67 Å, all of the Cr1–Cr1 pairs at 2.67 Å, all of the Cr2–Cr2 pairs at 2.68 Å and all of the Cr1–Cr2 pairs at 4.94 Å)", "energy_meV_per_magnetic_atom": -143}, {"order": "spins opposed in all of the Cr1–Cr2 pairs at 2.67 Å, all of the Cr1–Cr1 pairs at 2.67 Å, all of the Cr2–Cr2 pairs at 2.68 Å and none of the Cr1–Cr2 pairs at 4.94 Å", "energy_meV_per_magnetic_atom": -137}, {"order": "spins opposed in none of the Cr1–Cr2 pairs at 2.67 Å, none of the Cr1–Cr1 pairs at 2.67 Å, none of the Cr2–Cr2 pairs at 2.68 Å and all of the Cr1–Cr2 pairs at 4.94 Å (1.5 μB on Cr)", "energy_meV_per_magnetic_atom": -2.0}, {"order": "parallel spins (1.4 μB on Cr)", "energy_meV_per_magnetic_atom": 0}]}, "structure": {"cell": {"a": 9.412, "b": 5.437, "c": 14.086, "beta": 103}, "sites": [["Sc", "8f", 0.0475, 0.0795, 0.9065], ["Cr", "8f", 0.1073, 0.4092, 0.07], ["Cr", "8f", 0.2301, 0.421, 0.43], ["In", "4e", 0, 0.5243, 0.25], ["In", "8f", 0.1976, 0.1136, 0.2518], ["C", "4c", 0.25, 0.25, 0], ["C", "8f", 0.0874, 0.2624, 0.4999]], "relaxed_in": "r²SCAN", "starting_structure": "a calculated one from the Open Quantum Materials Database"}, "ground_state": {"method": "r²SCAN", "program": "dft", "energy_above_hull_meV_per_atom": 0}, "notes_on_the_results": {"notes": ["By their coarse meshes of k-points, the list's energies can be several meV off.", "Spins are opposed in all of the Cr1–Cr2 pairs at 2.67 Å and in all of the Cr1–Cr1 pairs at 2.67 Å. The spins form alternating (001) layers, 1.9 to 4.9 Å apart.", "This is the lowest state found from 68 collinear starts. The list's distances and energies, per Cr, are from rougher runs with fewer k-points, on one structure close to the final one. With the two compared states relaxed and with the full k-points, this state lies 111 meV per Cr below parallel spins. The list leaves out further states, from +49 up."]}}